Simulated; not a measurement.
{"formula": "Li4FeSbO6", "space_group": "C2", "property": "lattice thermal conductivity", "of": {"temperature_K": 300}, "method": {"name": "the phonons' Boltzmann equation with three-phonon, four-phonon and isotope scattering but none by spins, and wave-like tunnelling between branches, on forces from r²SCAN+U", "program": "The DFT code, phono3py 4.13 and FourPhonon 1.3, with our own scripts for the force constants", "known_error": "In our test of r²SCAN near 300 K on 7 crystals with such strongly damped phonons, it was typically a factor of 1.4 from the measured value, and mostly too low. None of those was a metal or a magnet, or held hydrogen."}, "notes": ["The crystal is taken as perfectly ordered, and any mixing of its elements on one kind of site, as in a solid solution, would usually lower the conductivity, and greatly if their masses differ widely.", "The conductivity is a mean over directions, for the perfect lattice as it is at 0 K, whether or not that survives to this temperature.", "The force constants were fitted to the forces in 70 randomly displaced supercells, with Born charges found by perturbation theory with PBEsol+U, on the crystal as relaxed in that, with a U of 3.5 eV on Fe.", "The strongest bonds set the cubic forces' share, which says little of a loosely held atom.", "The carriers' medians are weighted by the heat that each mode carries, and that of the free path needn't be the product of the other two. These medians follow whichever modes still carry the heat, so more scattering can raise them.", "Branches are counted from the lowest at each wavevector.", "The phonons' mesh has 810 wavevectors, and a listed mode's share of the heat is that of all its equivalent wavevectors together. The modes nearest Γ also stand for the longer waves that the mesh misses, so their shares, and those of the lowest frequencies, depend on the mesh. The four-phonon rates are sampled at random, so the lifetime and share of a mode that is scattered mostly that way can be far off.", "Tunnelling between branches is in the conductivity, and is left out of the shares of the heat and of the medians.", "An element's sites are numbered in the order in which the structure lists them.", "The heat capacity and the diffusivity too are the vibrations' alone.", "Wavevectors q are in the reciprocal axes of the conventional cell.", "The values leave out spin–orbit coupling.", "The remaining notes are on the crystal's structure and ground state.", "In our tests on oxides, the gap in r²SCAN with a U missed measured ones by 0.5 eV on average, and was about as often too wide as too narrow.", "r²SCAN+U can choose the wrong magnetic order, or give one to a crystal that really has none."], "caution": "Some of these results are doubtful; see the notes after them.", "structure": {"cell": {"a": 5.173, "b": 8.922, "c": 5.151, "beta": 109.9}, "sites": [["Li", "2a", 0, 0, 0], ["Li", "2a", 0, 0.3187, 0], ["Li", "2a", 0, 0.6673, 0], ["Li", "2b", 0, 0.1607, 0.5], ["Fe", "2b", 0, 0.829, 0.5], ["Sb", "2b", 0, 0.4942, 0.5], ["O", "4c", 0.2242, 0.6578, 0.7348], ["O", "4c", 0.2407, 0.4865, 0.2714], ["O", "4c", 0.2503, 0.8392, 0.2677]], "relaxed_in": "r²SCAN+U (U = 2.5 eV on Fe)", "starting_structure": "a calculated one from the Open Quantum Materials Database"}, "values": {"conductivity_W_per_m_K": 2.8, "conductivity_by_axis_W_per_m_K": {"a": 3.1, "b": 2.9, "c": 2.4}, "isotopically_pure_conductivity_W_per_m_K": 2.8, "conductivity_in_100_nm_grains_W_per_m_K": 2.2, "conductivity_by_axis_within_one_100_nm_grain_W_per_m_K": {"a": 2.5, "b": 2.2, "c": 1.9}, "frequency_below_which_heat_is_carried_in_100_nm_grains_cm-1": {"50%": 76, "90%": 274}, "percent_of_heat_by_the_lowest_three_branches_in_100_nm_grains": 82, "lattice_thermal_diffusivity_mm2_per_s": 0.82, "isochoric_heat_capacity_MJ_per_m3_K": 3.39, "heat_carriers": {"median_free_path_nm": 19, "median_speed_km_per_s": 4.3, "median_lifetime_ps": 4.2, "percent_of_heat_capacity_that_carries_half_the_heat": 0.31}, "frequency_below_which_heat_is_carried_cm-1": {"50%": 66, "90%": 211}, "percent_of_heat_by_frequency_cm-1": {"0 to 50": 34, "50 to 100": 41, "100 to 150": 12, "150 to 200": 3, "200 to 250": 2, "250 to 300": 2, "300 to 350": 1, "350 to 400": 1, "over 400": 5}, "percent_of_heat_by_branch": {"1": 14, "2": 49, "3": 23, "4": 3, "5": 1, "6": 0, "7 to 36": 10}, "modes_that_carry_the_most_heat": [{"branch": 2, "at": "q = (0, 1/5, 0)", "equivalent_wavevectors": 2, "frequency_cm-1": 35, "speed_km_per_s": 4.6, "lifetime_ps": 39, "percent_of_heat": 6.4}, {"branch": 2, "at": "q = (0, 1/5, 1/9)", "equivalent_wavevectors": 4, "frequency_cm-1": 49, "speed_km_per_s": 4.6, "lifetime_ps": 19, "percent_of_heat": 5.3}, {"branch": 2, "at": "q = (1/9, 1/5, 0)", "equivalent_wavevectors": 4, "frequency_cm-1": 50, "speed_km_per_s": 4.5, "lifetime_ps": 19, "percent_of_heat": 5.0}, {"branch": 3, "at": "q = (1/9, 0, 0)", "equivalent_wavevectors": 2, "frequency_cm-1": 57, "speed_km_per_s": 7.3, "lifetime_ps": 10, "percent_of_heat": 4.1}, {"branch": 3, "at": "q = (0, 1/5, 0)", "equivalent_wavevectors": 2, "frequency_cm-1": 56, "speed_km_per_s": 7.3, "lifetime_ps": 8.8, "percent_of_heat": 3.7}, {"branch": 2, "at": "q = (1/9, 0, −1/9)", "equivalent_wavevectors": 2, "frequency_cm-1": 41, "speed_km_per_s": 4.3, "lifetime_ps": 24, "percent_of_heat": 3.5}, {"branch": 3, "at": "q = (0, 0, 1/9)", "equivalent_wavevectors": 2, "frequency_cm-1": 50, "speed_km_per_s": 6.3, "lifetime_ps": 11, "percent_of_heat": 3.1}, {"branch": 2, "at": "q = (2/9, 1/5, −1/9)", "equivalent_wavevectors": 4, "frequency_cm-1": 74, "speed_km_per_s": 4.2, "lifetime_ps": 8.8, "percent_of_heat": 1.6}], "heat_capacity_weighted_anharmonic_linewidth_percent_of_frequency": 7.6, "that_linewidth_without_four_phonon_scattering_percent": 3.5, "cubic_forces_at_classical_thermal_displacements_percent_of_harmonic": 16, "four_phonon_percent_of_heat_carrying_phonons_scattering": 25, "tunnelling_percent_of_conductivity": 22}, "ground_state": {"method": "r²SCAN+U", "program": "dft", "energy_above_hull_meV_per_atom": 0, "magnetic_order": "antiferromagnetic"}, "notes_on_the_results": {"notes": ["The forces are those of the antiferromagnetic state that was calculated, at 0 K. Its spins then have less symmetry than the crystal, so the fit averages the force constants over their domains, and misses the harmonic forces by 0.5%. Heat that the spins carry is left out, and so is their scattering of phonons. That scattering would lower the lattice's part, above all where the spins are disordered. In our test at 300 K, MnF₂, MnO and MnTe, and NiO and Fe₂O₃ with a U, came out at 0.7 to 1.4 times their measured conductivities, but Cr₂O₃ at 3.4 times.", "The conductivity would be 41% higher without four-phonon scattering, and unchanged in the relaxation-time approximation.", "Our own correction for the longest sound waves, which phono3py's mesh samples poorly, gives 15% of the conductivity.", "The grains' walls are taken to scatter every phonon. The conductivity in grains includes 0.60 W/(m K) of tunnelling, which was calculated again with the walls' scattering added to the modes' widths. The values by axis within one grain include tunnelling.", "Tunnelling isn't calculated again for the mean values without four-phonon scattering and with one isotope of each element, but is held at 0.60 W/(m K).", "By the fitted force constants, the lowest optical mode at Γ is 131 cm⁻¹, with 48% of its kinetic energy on Li (42% on Li1), 29% on Fe and 20% on Sb; and the lowest mode of the waves that double the cell, at q = (0, 0, 1/2), is 67 cm⁻¹, moving the atoms mostly along b, with 45% of its kinetic energy on Sb, 28% on O (10% on O2) and 24% on Fe. A mode can be low because its atoms are heavy, so these shares needn't show which atom is held most loosely.", "At 300 K its phonons are strongly damped. Heat then also shifts their frequencies, which is left out, and can change the value by a third or more.", "A separate calculation of its harmonic spectrum, by frozen waves, found no imaginary mode at its own wavevectors."]}, "run_times": {"this_property": ["Drawing of randomly displaced supercells: 3 s on 4 vCPUs (AMD EPYC).", "r²SCAN+U single point, 74 runs (spin-polarised): from 10 s (72 atoms, 4 k-points) to 2.0 min (120 atoms, 6 k-points) on 16 vCPUs (Intel Xeon), summing to 40 min.", "PBEsol+U single point, 2 runs (24 atoms, spin-polarised): 23 s (48 k-points) and 99 s (196 k-points) on 4 vCPUs (Intel Xeon).", "PBEsol+U relaxation (24 atoms, 48 k-points, spin-polarised, 6 steps): 33 s on 4 vCPUs (Intel Xeon 6975P-C).", "PBEsol+U single point with band energies, 2 runs (24 atoms, 196 k-points, spin-polarised): 2.1 min (bands at 25 k-points) and 5.6 min (bands at 134 k-points) on 4 vCPUs (Intel Xeon).", "PBEsol+U DFPT permittivity and Born charges with their ground state (24 atoms, 80 k-points, further k-points of its own for the field's response, spin-polarised): 96 s on 16 vCPUs (Intel Xeon).", "phono3py and FourPhonon, phonon Boltzmann transport with three-phonon scattering and randomly sampled four-phonon processes, after a fit of force constants to given forces (12 atoms, 810 three-phonon q-points): 8.0 min on 16 vCPUs (AMD EPYC).", "Together these used 14 vCPU-hours."]}}